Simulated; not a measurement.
{"formula": "Ag2GaAlSe4", "space_group": "I-4", "property": "point defect", "of": {"defect": "Si on Ga's site"}, "method": {"name": "r²SCAN+rVV10 supercell at one k-point, searched from several starting structures in PBEsol, corrected for its size, and set against HSE06's band edges", "program": "VASP 6.6.1, with our DFT code for the band edges and the permittivity, and pydefect 0.10.1 for the correction", "known_error": "Twenty donors' levels were 0.15 eV from measured ones on average, but the seven deeper than 0.1 eV were 0.4 off and the worst 1.4; formation energies were 0.5 eV off for Schottky and Frenkel pairs, nearly all in halides, and a like calculation of neutral oxygen vacancies was 0.8 eV off."}, "notes": ["Charges from +1 to −1 were calculated, in a supercell of 48 atoms whose images lie 10.9 Å apart. There, at one mean-value k-point, away from Γ, VASP relaxed twelve defect structures with PBEsol, and then, with r²SCAN+rVV10, the best at each charge that the defect held. A relaxation stops, often at its first step in the second functional, once it is predicted to gain under 4 meV more in the first or 8 meV in the second, and that gain is counted. One that runs out of steps may have up to 50 meV left. The size correction (after Kumagai and Oba) uses a static permittivity of 9.2 to 9.4 by axis.", "Only the nearest neighbours are listed, so longer bonds may be left out.", "The remaining notes are on the crystal's structure and ground state.", "r²SCAN+rVV10 puts Cu's and Ag's filled d levels too high, so such a compound's gap is typically 0.6 to 1.1 eV too narrow, and can close."], "values": {"host_band_gap_eV": 1.88, "stable_charges": [1, 0], "transition_levels": [{"charges": "+1/0", "above_valence_band_eV": 1.86, "below_conduction_band_eV": 0.02, "kind": "shallow donor"}], "formation_energy_with_fermi_level_at_valence_band_top_eV": {"+1": -0.36, "0": 1.5, "-1": 3.38}, "formation_energy_with_fermi_level_in_mid_gap_eV": 0.58, "growth_for_these_energies": {"favours_the_defect": "most", "chemical_potentials_from_elements_at_0_K_eV": {"Si": -0.63, "Ga": -1.12}, "in_equilibrium_with": ["elemental Ag", "solid AgGaSe₂ from the Materials Project", "solid AgGaSiSe₄ from our own calculations"]}}, "structure": {"cell": {"a": 5.985, "c": 10.886}, "sites": [["Ag", "2a", 0, 0, 0], ["Ag", "2c", 0, 0.5, 0.25], ["Ga", "2b", 0, 0, 0.5], ["Al", "2d", 0, 0.5, 0.75], ["Se", "8g", 0.2163, 0.2509, 0.6259]], "relaxed_in": "r²SCAN+rVV10", "starting_structure": "a calculated one from the Open Quantum Materials Database"}, "ground_state": {"method": "r²SCAN+rVV10", "program": "our DFT code", "energy_above_hull_meV_per_atom": 1, "magnetic_order": "none"}, "notes_on_the_results": {"notes": ["Aligned by the mean electrostatic potential, HSE06's valence-band top lies 0.38 eV below r²SCAN+rVV10's, and its conduction-band bottom 0.23 eV above r²SCAN+rVV10's, whose gap is 1.27 eV with the supercell's settings. Unless it is said below, a deep level stays put while those edges move, so its depth changes by that edge's shift.", "The level (+1/0) is shallow: no deeper state of its electron was found by a search that began in PBEsol, and a hydrogen-like model with a calculated band mass of 0.15 free-electron masses binds it by roughly 0.023 eV. No negative state was found to be stable in the gap (though −1 misses by only 0.01 eV).", "At a charge of +1, it has 4 Se at 2.30 Å, where Ga had 4 Se at 2.41 Å.", "At a charge of −1 it or the atoms near it can rearrange, but the best such structure that was found misses being stable by 0.01 eV where it comes nearest: it has 3 Se at 2.45 to 2.47 Å and 2 Ag at 2.70 to 2.86 Å, where Ga had 4 Se at 2.41 Å (of which 1 Se is now 3.78 Å away), and lies 1.7 Å off the site.", "These energies put the crystal 1 meV per atom above its competing phases of other formulas, which is within the functional's error, so it is taken as level with them, which narrows the chemical potentials' range or fixes them.", "With the Fermi level less than 0.36 eV above the valence-band top its energy is below zero, so it would form until it had pushed the Fermi level back."]}, "run_times": {"this_property": ["Our DFT code, r²SCAN single point, 2 runs (8 atoms): 8 s (4×4×4 k-mesh) and 15 s (200 k-points) on 4 vCPUs (AMD EPYC).", "Our DFT code, r²SCAN single point with band energies, 3 runs (8 atoms): from 9 s (4×4×4 k-mesh, bands at 3 k-points) to 21 s (4×4×4 k-mesh, bands at 62 k-points) on 4 vCPUs (AMD EPYC), summing to 40 s.", "Our DFT code, HSE06 single point with band energies (8 atoms, 75 k-points, bands at 2 k-points): 57 s on 16 vCPUs (AMD EPYC).", "Our DFT code, r²SCAN DFPT Γ-point phonons, permittivity and Born charges with their ground state (8 atoms, 128 k-points, further k-points of its own for the field's response): 78 s on 16 vCPUs (AMD EPYC).", "pydefect, finite-size charge corrections, 14 runs: 2 to 3 s each on 4 vCPUs, summing to 32 s.", "Its runs, timed or not, include those on the perfect crystal, and any on an element, but not those behind its hull of competing phases."]}}